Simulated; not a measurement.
{"formula": "CrFeAs", "space_group": "F-43m", "property": "magnetic moments under pressure", "method": {"name": "r²SCAN, from cells of slightly less and more volume with the shape and atoms relaxed, at 0 K", "program": "dft", "known_error": "In our tests of r²SCAN on three strongly magnetic metals, the net moment's fall with pressure was within 12% of the measured one in two of them, but three times too small in YFe₂, and in 29 crystals whose d ln m/d ln V was 1 or more, another meta-GGA found no magnetic order in half, and typically differed by a factor of two in the rest."}, "notes": ["r²SCAN can give V, Cr or Mn moments that are too large, or that the real metal lacks, and may then make it far too soft. In one test, on ten metals in which a third or more of the atoms were of those elements and had at least 1 μB, three bulk moduli were 24 to 43% below the measured ones, and the rest within 18%.", "The remaining notes are on the crystal's structure and ground state.", "r²SCAN puts the magnetic metals Cr, Fe and Co too low in energy beside many of their compounds, so one that has been made can seem unstable, most of all where that element is among its competing phases.", "r²SCAN can give a metal moments that are too large, or that the real one lacks, and can choose the wrong order.", "r²SCAN's large moments on Cr made several metals' volumes over 5% too large in our tests."], "caution": "The crystal's structure or ground state is in some doubt; see the notes after the results.", "values": {"log_moment_slope_with_log_volume": 1.55, "hydrostatic_bulk_modulus_GPa": 73.6}, "structure": {"cell": {"a": 5.667}, "sites": [["Cr", "4a", 0, 0, 0], ["Fe", "4c", 0.25, 0.25, 0.25], ["As", "4b", 0.5, 0.5, 0.5]], "relaxed_in": "r²SCAN", "starting_structure": "a calculated one from the Open Quantum Materials Database"}, "ground_state": {"method": "r²SCAN", "program": "dft", "energy_above_hull_meV_per_atom": 225, "magnetic_order": "ferrimagnetic"}, "notes_on_the_results": {"notes": ["With 2% less and more volume (steps of 0.02 in ln V), and the shape and atoms relaxed, in the same magnetic order, the pressure changes by +1.49 and −1.45 GPa, which is a bulk modulus of 73.6 GPa.", "The integral of the spin density's size, which is 1.98 μB per atom, changes by −3.26% when squeezed and by +2.95% when stretched, so d ln m/d ln V is 1.55. The net moment changes by −0.004 and +0.003 μB per formula unit.", "The remaining notes are on the crystal's structure and ground state.", "Another structure of this formula, one built by analogy with a form of CrFeP, in space group Pnma, lies 113 meV per atom below the crystal."]}, "run_times": {"this_property": ["r²SCAN relaxation in a fixed cell, 3 runs (3 atoms, 17×17×17 k-mesh, spin-polarised, 1 step): 10 to 11 s each on 16 vCPUs (Intel Xeon), summing to 31 s."]}}